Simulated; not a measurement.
{"formula": "Cr3B4", "space_group": "Immm", "property": "relaxed structure and ground state", "method": {"name": "vdW-DF2", "program": "VASP 6.6.1", "in_general": "The crystal is relaxed with density functional theory in VASP, a plane-wave PAW code, using vdW-DF2, a nonlocal van der Waals functional, with spin. DFT starts from a learned potential's guess (PET-MAD or PET-OMat) where that lies near the starting structure, and from the starting structure too where the guess goes far. A few collinear magnetic orders are tried wherever a moment survives, and the relaxation keeps the starting symmetry unless such an order lowers it. All this is at 0 K, for perfectly ordered crystals, without zero-point energy, spin–orbit coupling or a Hubbard U. VASP gives the energies, forces and stresses, and our own optimiser moves the atoms and the cell, with the stress corrected for the finite cutoff."}, "values": {"volume_Å3_per_atom": 8.29, "density_g_per_cm3": 5.7, "formation_energy_eV_per_atom": -0.28, "band_gap_eV": 0.0, "magnetic_order": "none"}, "structure": {"cell": {"a": 2.961, "b": 2.985, "c": 13.136}, "sites": [["Cr", "2a", 0, 0, 0], ["Cr", "4j", 0.5, 0, 0.1857], ["B", "4i", 0, 0, 0.4337], ["B", "4j", 0.5, 0, 0.3614]], "relaxed_in": "vdW-DF2", "starting_structure": "a measured one from the Crystallography Open Database", "before_relaxation": {"space_group": "Immm", "cell": {"a": 2.952, "b": 2.986, "c": 13.02}, "sites": [["Cr", "2a", 0, 0, 0], ["Cr", "4j", 0.5, 0, 0.1861], ["B", "4i", 0, 0, 0.4351], ["B", "4j", 0.5, 0, 0.3607]]}}, "measured": ["Measured at an unlisted temperature: a = 2.952 Å, b = 2.986 Å and c = 13.020 Å (Acta Chemica Scandinavica, 1961; COD 1511725). The relaxed volume is 1.2% larger. In the measured cell, the relaxed fractional coordinates put every atom within 0.02 Å of its measured place."], "notes_on_the_results": {"notes": ["Relaxed Cr₃B₄: space group Immm, 7 atoms in the primitive cell, 8.29 Å³ per atom, 5.70 g/cm³", "Neighbours: Cr1 has 12 B (8 at 2.28 and 4 at 2.35 Å) and 8 Cr (4 at 2.85, 2 at 2.96 and 2 at 2.98 Å). Cr2 has 7 B (2 at 2.17, 4 at 2.19 and 1 at 2.31 Å) and 10 Cr at 2.70 to 2.98 Å. B1 has 3 B (1 at 1.74 and 2 at 1.76 Å) and 6 Cr (2 at 2.17 and 4 at 2.28 Å). B2 has 2 B at 1.76 Å (115° apart) and 7 Cr (4 at 2.19, 1 at 2.31 and 2 at 2.35 Å).", "Formation energy: −0.280 eV per atom, from antiferromagnetic bcc Cr (space group Im-3m) and α-rhombohedral B (space group R-3m).", "Magnetism: no moments. No lower state came from starting with parallel or opposed spins. The first, coarse run had moments, which died in the relaxation.", "Band gap (vdW-DF2): none, so it is a metal. The density of states at the Fermi level, averaged over about 0.1 eV, is 0.72 per eV per atom."]}, "run_times": {"this_calculation": ["VASP, vdW-DF2 single point, 23 runs: from 30 s (7 atoms, 432 k-points, light settings) to 11 min (14 atoms, 200 k-points, spin-polarised, light settings) on 16 vCPUs (AMD EPYC), summing to 57 min.", "The learned potential PET-OMat, finite-difference Hessian to precondition DFT's relaxation, 8 runs: from 9 s to 12 s (both of those: 7 atoms) on 4 vCPUs (AMD EPYC), summing to 82 s.", "VASP, vdW-DF2 relaxation, 8 runs: from 3.3 min (7 atoms, 384 k-points, spin-polarised, 4 steps) to 42 min (14 atoms, 192 k-points, spin-polarised, 8 steps) on 16 vCPUs, summing to 1.9 h.", "VASP, vdW-DF2 single point with band energies (7 atoms, 800 k-points, bands at 327 k-points): 70 s on 16 vCPUs (AMD EPYC).", "Together these used 46 vCPU-hours."]}}